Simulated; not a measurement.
{"formula": "C14H16O4S", "space_group": "P-1", "property": "relaxed structure and formation energy", "method": {"name": "r²SCAN+rVV10", "program": "dft", "known_error": "On molecular and organic crystals with hydrogen in our tests, none with a Hubbard U, it put 14 formation energies 0.1 eV per atom below their measured enthalpies, and made volumes 5% too small, on average. Its competing phases and elements may have used any of our builds. Put on one zero, their energies agreed within 0.13 meV per atom in nine of ten, but about one magnetic run in fifty ended in another state."}, "notes": ["The hull is built from a list of measured and predicted phases of these elements, in the same method. Most of those were relaxed by a learned potential and then loosely by DFT, which in a few left the potential's cell as it was.", "The formation energy leaves out zero-point energy, which matters with so much hydrogen.", "The cohesive energy is relative to free atoms, and not to free molecules.", "An organic compound can lie far above the hull and still keep, since its bonds change only over high barriers.", "The groups are judged by their atoms' distances, and leave out bonds to metals.", "A label such as C1 counts that element's sites, in the structure's order.", "The formation energy is relative to graphite, H₂ molecules, O₂ molecules and orthorhombic S₈.", "Our list of phases has no other structure of this formula, so none was compared.", "In a crystal of molecules, the gap in r²SCAN+rVV10 was typically 35 to 45% narrower than by G₀W₀ in our tests."], "values": {"formation_energy_eV_per_atom": -0.26, "energy_above_hull_meV_per_atom": 180, "cohesive_energy_eV_per_atom": 4.82, "band_gap_eV": 3.51, "gap_is_direct": false, "least_direct_gap_eV": 3.54, "density_g_per_cm3": 1.51, "volume_Å3_per_atom": 8.83, "magnetic_order": "none", "covalent_groups_of_non_metals_per_formula_unit": {"C14H16O4S": 1}, "dimensions_of_bonding": 0, "is_polar": false, "nearest_neighbours_Å": {"C–H": 1.09, "C–O": 1.22, "C–C": 1.37, "C–S": 1.73}, "neighbours": {"C1": "2 H at 1.09 Å (109° apart), 1 O at 1.46 Å and 1 C at 1.48 Å (O–C–C 111°)", "C2": "2 H at 1.09 and 1.10 Å (106° apart) and 2 C at 1.50 and 1.51 Å (C–C–C 114°)", "C3, C4 and C5": "3 C at 1.37 to 1.51 Å", "C6": "2 O at 1.22 and 1.38 Å and 1 C at 1.44 Å", "C7": "2 O at 1.32 and 1.34 Å and 1 C at 1.37 Å", "C8, C11, C13 and C14": "3 H at 1.09 to 1.10 Å and 1 C at 1.49 to 1.51 Å", "C9 and C10": "2 C at 1.37 to 1.49 Å (130° apart) and 1 S at 1.73 Å", "C12": "2 O at 1.43 and 1.45 Å and 2 C at 1.50 and 1.51 Å", "H1, H2, H3, H4, H5, H6, H7, H8, H9, H10, H11, H12, H13, H14, H15 and H16": "1 C at 1.09 to 1.10 Å", "O1": "1 C at 1.22 Å", "O2, O3 and O4": "2 C at 1.32 to 1.46 Å (115 to 120° apart)", "S": "2 C at 1.73 Å (94° apart)"}, "lowest_mixture_of_other_formulas": [{"formula": "H2O", "space_group": "R-3", "share_of_atoms": 0.343, "formation_energy_eV_per_atom": -1.067, "structure_is_from": "the Materials Project"}, {"formula": "C", "share_of_atoms": 0.343}, {"formula": "CH4", "space_group": "I-43m", "share_of_atoms": 0.286, "formation_energy_eV_per_atom": -0.258, "structure_is_from": "the Materials Project"}, {"formula": "S", "share_of_atoms": 0.029}], "energy_above_that_mixture_meV_per_atom": 180}, "structure": {"cell": {"a": 7.937, "b": 8.689, "c": 10.209, "alpha": 106.92, "beta": 91.88, "gamma": 111.7}, "sites": [["C", "2i", 0.0479, -0.0093, 0.1993], ["C", "2i", 0.0959, 0.7175, 0.2867], ["C", "2i", 0.1446, 0.036, 0.3407], ["C", "2i", 0.1693, 0.6988, 0.1505], ["C", "2i", 0.1692, 0.9021, 0.3839], ["C", "2i", 0.1979, 0.5404, 0.0888], ["C", "2i", 0.1996, 0.8115, 0.0753], ["C", "2i", 0.2133, 0.3671, 0.435], ["C", "2i", 0.2183, 0.1989, 0.4391], ["C", "2i", 0.2611, 0.9632, 0.5163], ["C", "2i", 0.3098, 0.8671, 0.6004], ["C", "2i", 0.3884, 0.6885, 0.9515], ["C", "2i", 0.4278, 0.6472, 0.8052], ["C", "2i", 0.4393, 0.2143, 0.9419], ["H", "2i", 0.0238, 0.0987, 0.181], ["H", "2i", 0.0548, 0.3345, 0.7323], ["H", "2i", 0.0819, 0.1237, 0.8248], ["H", "2i", 0.1111, 0.3981, 0.4949], ["H", "2i", 0.1307, 0.6326, 0.333], ["H", "2i", 0.1785, 0.3612, 0.3289], ["H", "2i", 0.2306, 0.8591, 0.6858], ["H", "2i", 0.2997, 0.5823, 0.7324], ["H", "2i", 0.2831, 0.7339, 0.5355], ["H", "2i", 0.3457, 0.4768, 0.4792], ["H", "2i", 0.3584, 0.2938, 0.9574], ["H", "2i", 0.3599, 0.0899, 0.9562], ["H", "2i", 0.4554, 0.93, 0.6453], ["H", "2i", 0.5034, 0.5628, 0.7906], ["H", "2i", 0.4721, 0.1911, 0.8372], ["H", "2i", 0.5129, 0.7681, 0.7872], ["O", "2i", 0.1516, 0.4141, 0.1294], ["O", "2i", 0.1598, 0.9503, 0.0942], ["O", "2i", 0.2771, 0.5273, 0.9704], ["O", "2i", 0.28, 0.7926, 0.9622], ["S", "2i", 0.318, 0.1865, 0.5865]], "relaxed_in": "r²SCAN+rVV10", "before_relaxation": {"source": "a measured one from the Crystallography Open Database", "space_group": "P-1", "cell": {"a": 7.812, "b": 8.776, "c": 10.547, "alpha": 106.09, "beta": 94.89, "gamma": 108.22}, "sites": [["C", "2i", 0.0554, 0.0178, 0.1994], ["C", "2i", 0.1043, 0.7413, 0.2865], ["C", "2i", 0.1493, 0.0549, 0.3393], ["C", "2i", 0.1746, 0.7212, 0.1551], ["C", "2i", 0.1746, 0.9206, 0.3822], ["C", "2i", 0.1986, 0.5605, 0.0955], ["C", "2i", 0.2019, 0.8293, 0.0828], ["C", "2i", 0.214, 0.3781, 0.433], ["C", "2i", 0.218, 0.2095, 0.4362], ["C", "2i", 0.261, 0.9732, 0.5118], ["C", "2i", 0.3095, 0.8745, 0.5957], ["C", "2i", 0.3785, 0.6937, 0.9578], ["C", "2i", 0.4001, 0.6446, 0.8129], ["C", "2i", 0.4413, 0.2206, 0.9446], ["H", "2i", 0.0288, 0.1184, 0.1917], ["H", "2i", 0.0315, 0.299, 0.7338], ["H", "2i", 0.0629, 0.0771, 0.8208], ["H", "2i", 0.119, 0.4044, 0.4803], ["H", "2i", 0.14, 0.6679, 0.3318], ["H", "2i", 0.1867, 0.3743, 0.3395], ["H", "2i", 0.2358, 0.8738, 0.6663], ["H", "2i", 0.2787, 0.5936, 0.7545], ["H", "2i", 0.2844, 0.7579, 0.5387], ["H", "2i", 0.3337, 0.4658, 0.477], ["H", "2i", 0.3693, 0.2954, 0.9582], ["H", "2i", 0.3731, 0.1146, 0.9596], ["H", "2i", 0.4401, 0.9272, 0.6367], ["H", "2i", 0.4633, 0.5625, 0.7973], ["H", "2i", 0.4643, 0.1961, 0.8525], ["H", "2i", 0.4721, 0.7456, 0.7927], ["O", "2i", 0.1542, 0.4403, 0.1365], ["O", "2i", 0.1682, 0.9734, 0.1014], ["O", "2i", 0.2708, 0.5413, 0.9801], ["O", "2i", 0.2729, 0.8043, 0.9701], ["S", "2i", 0.3144, 0.1903, 0.5826]]}}, "measured": ["Measured at 90 K: a = 7.812 Å, b = 8.776 Å, c = 10.547 Å, α = 106.09°, β = 94.89° and γ = 108.22° (Journal of Organic Chemistry, 2003; COD 4022504). The relaxed volume is 4.7% smaller. In the measured cell, the relaxed fractional coordinates put every atom but H within 0.24 Å of its measured place, and every H within 0.38 Å. A measured place of H is often rough, above all where it was found with X-rays, which hardly see H and put it too near the atom that it is bonded to."], "notes_on_the_results": {"notes": ["DFT reaches this structure both by itself and after a learned potential has taken the relaxation's first steps. No distortion of lower symmetry was looked for, except any that an order of spins or orbitals brings, so the crystal may be unstable against one.", "The strongest bonds, judged by their lengths, form separate C₁₄H₁₆O₄S groups, and the shortest contact between those is H–O at 2.23 Å. Between atoms other than H it is C–O at 3.03 Å.", "No moments survive from a start with parallel spins.", "The band gap is indirect, from the zone-boundary point k = (0.5, −0.5, 0) to the zone-boundary point k = (0, 0.5, −0.5). The least direct gap lies at the zone-boundary point k = (0.5, −0.5, 0). Here k is in the reciprocal axes of the conventional cell."]}, "run_times": {"relaxation_and_ground_state": ["The learned potential PET-MAD, first guess at the structure, which DFT may not use (70 atoms): 35 s on 4 vCPUs (Intel Xeon).", "r²SCAN+rVV10 single point, 2 runs (70 atoms, 18 k-points, spin-polarised): 13 to 14 s each on 16 vCPUs (AMD EPYC).", "r²SCAN+rVV10 relaxation, 5 runs (70 atoms): from 9 s (18 k-points, 2 steps) to 40 s (18 k-points, 16 steps) on 16 vCPUs, summing to 2.0 min.", "r²SCAN+rVV10 single point with band energies, 3 runs (70 atoms, 18 k-points): from 14 s (bands at 30 k-points) to 27 s (bands at 95 k-points) on 16 vCPUs (AMD EPYC), summing to 60 s.", "Together these used 58 vCPU-minutes."]}}